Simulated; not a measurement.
{"title": "Later ligand exchange, on hydroxylated α-Al₂O₃(0001), with 15.3 bridging OH per nm²: first WF₆ binds at O–H and loses F as HF; then the grafted group loses F as HF to another O–H; and in this step the grafted group loses F as HF to another O–H", "sort": "later ligand exchange", "process": "Steps of this sort occur in a precursor's half-cycle of atomic layer deposition. These molecules and this surface are one of many combinations that were calculated for comparison, and need not be a working process.", "equation": "O–H* + (O)₂WF₄* → (O)₃WF₃* + HF", "notation": "A star marks what is bound to the surface. The atoms before a grafted atom count the surface's hydrogens that its ligands have taken, and it may be bonded to more.", "surface": "hydroxylated α-Al₂O₃(0001), with 15.3 bridging OH per nm², carrying the product of O–H* + WF₆ → O–WF₅* + HF, and then of O–H* + O–WF₅* → (O)₂WF₄* + HF. Its W atom is bonded to two O and one OH of the face's own", "molecules": ["WF₆, tungsten hexafluoride", "HF, hydrogen fluoride"], "series": [{"series": "on several surfaces: first WF₆ binds at X–H and loses F as HF; then the grafted group loses F as HF to another X–H; and in this step the grafted group loses F as HF to another X–H", "what_changes": "the surface", "here": "hydroxylated α-Al₂O₃(0001), with 15.3 bridging OH per nm²"}, {"series": "on hydroxylated α-Al₂O₃(0001), with 15.3 bridging OH per nm²: first MF₆ binds at O–H and loses F as HF; then the grafted group loses F as HF to another O–H; and in this step the grafted group loses F as HF to another O–H", "what_changes": "the central atom M", "here": "W"}, {"series": "on hydroxylated α-Al₂O₃(0001), with 15.3 bridging OH per nm²: WF₆ loses one F after another, the first as it arrives from the gas", "what_changes": "the number of ligands already lost", "here": 2}], "method": {"slab": "The slab was cut from the bulk crystal, with 4 Al–O₃–Al layers, of which the lowest is held. Each outer Al was replaced by three H. Its back is bare and relaxed. The cell has r²SCAN+rVV10's own lattice constants. For this record DFT relaxed all but the 35 held atoms of the slab's 157 (Al₄₉WH₁₉O₈₄F₄), in a periodic cell of 12.58 by 12.58 Å at 120° (1.37 nm²) that is 22.5 Å high. Any DFT that went into making the slab beforehand, as for its lattice constants, was done in our DFT code, another plane-wave PAW code.", "dft": "Plane-wave PAW DFT in VASP 6.6.1, with a cutoff of 500 eV, the Γ point alone, Gaussian smearing of 0.01 eV and a dipole correction. Each gas is one molecule in a box, at the same cutoff. The PAW datasets are VASP's Al, F_GW_new, H_GW, O_GW_new and W_sv_GW, whose projectors are applied in real space on slabs. Structures were converged on r²SCAN+rVV10's own forces, to 0.03 eV/Å unless a doubt says otherwise, by our optimiser, in which a learned potential only chooses the next point. Each energy is then a single point from a fresh start, with its total moment held at a whole number. Where a closed shell on a slab had orbitals that polarise easily, or a narrow gap, a start with opposed moments was tried too, and a triplet if that won, if the gap was narrow or, in r²SCAN+rVV10, if one atom had filled and empty levels close together. A molecule with a small gap was tried at other total moments. Other methods began from r²SCAN+rVV10's moments, and on a slab kept an open shell's total. The lowest state is given, and that search can miss a lower one. The values in HSE06-D3(BJ), rev-vdW-DF2 and RPBE are such single points on r²SCAN+rVV10's structures, and not those methods' own minima or saddles. RPBE has no dispersion term, so can put a state that dispersion binds, as it does a large adsorbed molecule, far too high. Short launches in RPBE start each run, seed its spins, and print the charges of r²SCAN+rVV10's orbitals, which they then hold still. Their energies and forces, of which VASP can warn, aren't used.", "search": "Paths were searched with the potential PET-MAD (PET-MAD-S 1.6, learned from r²SCAN without spin), with D3(BJ) added. From 27 choices of reacting atoms it relaxed 190 poses with the bonds half made, tried to climb from 21 of them to saddles, and drove the bonds from 20 other starts, and found 35 paths, repeats included. The choices were of these sorts: at an OH bonded to two Al and one W, with that group's own hydrogen; at an OH bonded to two Al, with that group's own hydrogen; at an OH bonded to two Al, with the proton of a neighbour, an OH bonded to two Al; at an OH bonded to two Al and one W, with the proton of a neighbour, an OH bonded to two Al. A second learned potential made 148 further searches for saddles. 5 of the lowest paths were then tried in DFT. The record gives one that runs downhill from the gas if there is one, and otherwise the lowest, preferring those without side reactions. Each saddle has a negative curvature in DFT, and was followed down on both sides. A lower path, or another reaction altogether, may exist.", "zero_point_terms": "They are harmonic, from the vibrations of 10 atoms at and around the reacting bonds, with all the others held. Each is for r²SCAN+rVV10's own states, and needn't suit a method whose value is between others. DFT's are from central differences of 0.03 Å, which soften the turning of an X–H, so that a free H₂'s or HF's reads up to about 200i cm⁻¹. "}, "known_errors": ["This sort of step missed our check against measurements. Against 4 measured apparent activation energies, of silanes with silica's OH and of water with Al–CH₃, with zero-point terms added, r²SCAN+rVV10 was off by 0.27 eV on average (31% of their mean size), and too low in 2. On the same structures the error was 0.26 eV (30%) in HSE06-D3(BJ), 0.28 eV (33%) in rev-vdW-DF2, 0.48 eV (56%) in RPBE. Of 5 differences over 0.3 eV between those cases, r²SCAN+rVV10 had the right sign in 3, and was off by 0.45 eV (55%) on average. One reference was measured in supercritical CO₂, and one is our slope through two measured rates. No barrier of a metal precursor, or on a nitride, was checked. As a rough test of energies, one molecule's ligand exchanges in r²SCAN+rVV10 released this share of a whole cycle's measured heat, which includes the film's condensation: 72% for Al₂O₃. These checks, and any counts of repeated searches, are from calculations in our DFT code, another code. On our DFT code's structures for 81 cases, VASP's barriers and energies differed from that code's by a mean 0.016 eV in r²SCAN+rVV10 (1.4% of their mean size), by 0.009 eV or less in HSE06-D3(BJ) and RPBE (under 1%), and by 0.031 eV in rev-vdW-DF2 (3%). In the 38 quickest of 64 cases that were repeated whole, r²SCAN+rVV10's values differed by a median 0.013 eV (1%). But three of those searches ended with another path or site, and had values up to fourfold, or 1.5 eV, apart.", "In 97 random steps of this kind, searched with one potential, a second search with twice the tries found a path more than 0.1 eV lower, or one with no barrier, in 16, where barriers averaged 0.9 eV. Three slower ones hadn't ended, and neither search can find a mechanism that wasn't among its routes.", "In our DFT code, a finer k-mesh moved barriers and reaction energies by under 0.01 eV on average (under 1%), and by 0.17 eV at most.", "Energies are electronic ones, extrapolated to no smearing, with no zero-point, thermal or entropy terms and no spin–orbit coupling. They hold for this slab and coverage, and the slab's size wasn't varied for this case."], "doubts": ["Some of these results are doubtful; see the notes after them."], "reacting_bonds": {"site_and_mechanism": "at an OH bonded to two Al and one W, with the proton of a neighbour, an OH bonded to two Al", "bonds_to_form": ["H142–F154"], "bonds_to_break": ["O124–H142"], "pairs_that_the_search_drew_together": ["H149–O124"], "bonds_free_to_break_or_stay": ["W153–F154", "O128–H149"]}, "outcome": "Two saddles were found on the path. The path's largest rise is from the surface before the step to the products apart.", "values": [{"quantity": "barrier", "definition": "The energy of saddle 2 less that of the surface before the step. It's the path's largest rise from a minimum to a later saddle. In RPBE, another of the path's saddles or minima gives a larger value, which is the one given.", "eV": {"r²SCAN+rVV10": 0.73, "HSE06-D3(BJ)": 0.65, "rev-vdW-DF2": 0.63, "RPBE": 0.62}, "agreement": "The slab's 3 methods with dispersion span 0.10 eV, or 14% of r²SCAN+rVV10's value.", "zero_point_term_to_add_eV": {"r²SCAN+rVV10": -0.04}}, {"quantity": "reverse barrier", "definition": "The energy of saddle 2 less that of the path's end. It's the largest such rise on the way back from the path's end. In RPBE, another of the path's saddles or minima gives a larger value, which is the one given.", "eV": {"r²SCAN+rVV10": 0.22, "HSE06-D3(BJ)": 0.29, "rev-vdW-DF2": 0.26, "RPBE": 0.45}, "agreement": "The slab's 3 methods with dispersion span 0.07 eV, or 32% of r²SCAN+rVV10's value.", "zero_point_term_to_add_eV": {"r²SCAN+rVV10": 0.0}}, {"quantity": "largest rise", "definition": "Each method's own largest rise from one state to a later one, between the reactants and the products, among the states that it calculated. In r²SCAN+rVV10 it's from the surface before the step to the products apart.", "eV": {"r²SCAN+rVV10": 1.06, "HSE06-D3(BJ)": 0.82, "rev-vdW-DF2": 0.85, "RPBE": 0.62}, "agreement": "The slab's 3 methods with dispersion span 0.24 eV, or 23% of r²SCAN+rVV10's value.", "zero_point_term_to_add_eV": {"r²SCAN+rVV10": -0.13}}, {"quantity": "reaction energy", "definition": "The energy of the products apart less that of the surface before the step. It's negative where the step releases energy. The surface after was relaxed from this path's end, and may not be in its lowest form.", "eV": {"r²SCAN+rVV10": 1.06, "HSE06-D3(BJ)": 0.82, "rev-vdW-DF2": 0.85, "RPBE": 0.34}, "agreement": "The slab's 3 methods with dispersion agree on the sign, and span 0.24 eV, or 23% of r²SCAN+rVV10's value. RPBE, without dispersion, has the same sign as r²SCAN+rVV10.", "zero_point_term_to_add_eV": {"r²SCAN+rVV10": -0.13}}, {"quantity": "reaction energy to the lowest product found", "definition": "The same equation's energy, to the lowest product of a separate search over sites and conformers, which a learned potential proposed and DFT relaxed. No path to that product was calculated. This case's series take this value. Its route or site, before it relaxed: at an OH bonded to two Al and one W, with that group's own hydrogen. In it O128 is bonded to Al109, W153 and Al100; W153 is bonded to O121, O114, O128, F156, F155 and F157.", "eV": {"r²SCAN+rVV10": 0.94, "HSE06-D3(BJ)": 0.7, "rev-vdW-DF2": 0.73, "RPBE": 0.23}, "agreement": "The slab's 3 methods with dispersion agree on the sign, and span 0.24 eV, or 26% of r²SCAN+rVV10's value. RPBE, without dispersion, has the same sign as r²SCAN+rVV10."}, {"quantity": "reaction energy before anything leaves", "definition": "The energy of the path's end less that of the surface before the step.", "eV": {"r²SCAN+rVV10": 0.51, "HSE06-D3(BJ)": 0.36, "rev-vdW-DF2": 0.37, "RPBE": 0.18}, "agreement": "The slab's 3 methods with dispersion agree on the sign, and span 0.15 eV, or 29% of r²SCAN+rVV10's value. RPBE, without dispersion, has the same sign as r²SCAN+rVV10.", "zero_point_term_to_add_eV": {"r²SCAN+rVV10": -0.05}}, {"quantity": "desorption energy of what leaves", "definition": "The energy of the products apart less that of the path's end. It includes the surface's relaxation afterwards, and no barrier to it was searched for.", "eV": {"r²SCAN+rVV10": 0.55, "HSE06-D3(BJ)": 0.46, "rev-vdW-DF2": 0.48, "RPBE": 0.16}, "agreement": "The slab's 3 methods with dispersion agree on the sign, and span 0.09 eV, or 16% of r²SCAN+rVV10's value. RPBE, without dispersion, has the same sign as r²SCAN+rVV10.", "zero_point_term_to_add_eV": {"r²SCAN+rVV10": -0.08}}], "notes": ["No rate is given, since the barrier or the vibrations that were calculated don't support one.", "HSE06-D3(BJ)'s exact exchange is on VASP's coarser grid (PRECFOCK = Fast). "], "states": {"about": "All of these are r²SCAN+rVV10's, unless a key names another method. An atom's number is its place in the cell, and a bonded neighbour is any atom within about 1.3 times the sum of the covalent radii, which at a saddle can be a mere contact. Energies count from the surface before the step, with any arriving gas far away. An imaginary wavenumber is from DFT's curvature along a direction that the optimiser's model gave, so its size is roughly a lower limit. Stiff vibrations are the harmonic ones above 1300 cm⁻¹, of the atoms around the reacting bonds alone. A slab's gap and edges are those of the whole thin slab at its k-points, surface states and underside included, so they aren't the material's own. Where a molecule has no bound empty level, its LUMO is a state of its box. The dipole is the whole cell's, and is positive where its positive end is on top. Bader's charges are from VASP's smooth valence density, in basins that critic2 found, and in tests lay up to 0.23 e from those of our DFT code (about 6% of Si's, and 10% of H's). ", "in_order": [{"state": "the surface before the step", "is": "a minimum", "energy_eV": 0.0, "lengths_Å": {"H142–F154": 4.37, "O124–H142": 0.96, "H149–O124": 2.02, "W153–F154": 1.89, "O128–H149": 0.98}, "stiff_vibrations_per_cm": [3430, 3845], "bonded_neighbours_Å": {"O124": "H142 0.96, Al110 1.80, Al103 1.91", "O128": "H149 0.98, Al109 1.87, Al100 2.01, W153 2.26", "H142": "O124 0.96", "H149": "O128 0.98", "W153": "F156 1.88, F154 1.89, F155 1.89, F157 1.91, O114 1.89, O121 1.89, O128 2.26", "F154": "W153 1.89"}, "bader_charges_e": {"O124": -1.49, "O128": -1.45, "H142": 0.67, "H149": 0.69, "W153": 3.28, "F154": -0.64}, "gap_eV": {"r²SCAN+rVV10": 3.21, "HSE06-D3(BJ)": 4.32}, "band_edges_from_the_vacuum_eV": {"r²SCAN+rVV10": {"highest_filled": -6.76, "lowest_empty": -3.55}, "HSE06-D3(BJ)": {"highest_filled": -7.56, "lowest_empty": -3.24}}, "dipole_e_Å": -0.06}, {"state": "the path's start", "is": "a minimum", "energy_eV": 0.0, "lengths_Å": {"H142–F154": 2.19, "O124–H142": 0.96, "H149–O124": 2.01, "W153–F154": 1.91, "O128–H149": 0.98}}, {"state": "saddle 1", "is": "a saddle", "energy_eV": 0.64, "lengths_Å": {"H142–F154": 1.71, "O124–H142": 0.99, "H149–O124": 1.01, "W153–F154": 1.97, "O128–H149": 1.88}, "angles_deg": {"O124–H142–F154": 133, "W153–F154–H142": 117}, "stiff_vibrations_per_cm": [1677, 3089, 3401], "bonded_neighbours_Å": {"O124": "H142 0.99, H149 1.01, Al110 1.93, Al103 2.13", "O128": "Al109 1.81, Al100 1.92, W153 2.03", "H142": "O124 0.99", "H149": "O124 1.01", "W153": "F157 1.88, F155 1.89, F156 1.90, F154 1.97, O121 1.89, O114 1.97, O128 2.03", "F154": "W153 1.97"}, "bader_charges_e": {"O124": -1.46, "O128": -1.43, "H142": 0.72, "H149": 0.71, "W153": 3.28, "F154": -0.7}, "gap_eV": {"r²SCAN+rVV10": 3.58, "HSE06-D3(BJ)": 4.73}, "dipole_e_Å": -0.21}, {"state": "intermediate 1", "is": "a minimum", "energy_eV": 0.64, "lengths_Å": {"H142–F154": 1.58, "O124–H142": 1.0, "H149–O124": 1.0, "W153–F154": 1.99, "O128–H149": 2.12}}, {"state": "saddle 2", "is": "a saddle", "energy_eV": 0.73, "lengths_Å": {"H142–F154": 0.98, "O124–H142": 1.48, "H149–O124": 0.98, "W153–F154": 2.69, "O128–H149": 2.24}, "angles_deg": {"O124–H142–F154": 158, "W153–F154–H142": 99}, "stiff_vibrations_per_cm": [1308, 2822, 3456], "bonded_neighbours_Å": {"O124": "H149 0.98, Al110 1.84, Al103 1.94", "O128": "Al109 1.83, Al100 2.00, W153 1.92", "H142": "F154 0.98", "H149": "O124 0.98", "W153": "F157 1.86, F155 1.87, F156 1.90, O121 1.87, O114 1.89, O128 1.92", "F154": "H142 0.98"}, "bader_charges_e": {"O124": -1.49, "O128": -1.35, "H142": 0.74, "H149": 0.68, "W153": 3.22, "F154": -0.79}, "gap_eV": {"r²SCAN+rVV10": 3.3, "HSE06-D3(BJ)": 4.4}, "dipole_e_Å": -0.28}, {"state": "the path's end", "is": "a minimum", "energy_eV": 0.51, "lengths_Å": {"H142–F154": 0.95, "O124–H142": 1.71, "H149–O124": 0.98, "W153–F154": 4.04, "O128–H149": 2.21}, "stiff_vibrations_per_cm": [3360, 3528], "bonded_neighbours_Å": {"O124": "H149 0.98, Al110 1.83, Al103 1.94", "O128": "Al109 1.83, Al100 2.08, W153 1.88", "H142": "F154 0.95", "H149": "O124 0.98", "W153": "F157 1.87, F156 1.88, F155 1.89, O121 1.87, O114 1.87, O128 1.88", "F154": "H142 0.95"}, "bader_charges_e": {"O124": -1.5, "O128": -1.32, "H142": 0.78, "H149": 0.67, "W153": 3.23, "F154": -0.82}, "gap_eV": {"r²SCAN+rVV10": 3.41, "HSE06-D3(BJ)": 4.51}, "dipole_e_Å": -0.35}, {"state": "the surface after the step", "is": "a minimum", "lengths_Å": {"H149–O124": 0.97, "O128–H149": 2.32}, "stiff_vibrations_per_cm": [3656], "bonded_neighbours_Å": {"O124": "H149 0.97, Al110 1.79, Al103 1.88", "O128": "Al109 1.83, Al100 2.06, W153 1.87", "H149": "O124 0.97", "W153": "O114 1.85, O128 1.87, O121 1.87, F157 1.87, F156 1.88, F155 1.91"}, "bader_charges_e": {"O124": -1.51, "O128": -1.32, "H149": 0.68, "W153": 3.23}, "gap_eV": {"r²SCAN+rVV10": 3.46, "HSE06-D3(BJ)": 4.55}, "band_edges_from_the_vacuum_eV": {"r²SCAN+rVV10": {"highest_filled": -6.83, "lowest_empty": -3.37}, "HSE06-D3(BJ)": {"highest_filled": -7.61, "lowest_empty": -3.06}}, "dipole_e_Å": -0.11}, {"state": "the leaving gas", "is": "a molecule of HF", "lengths_Å": {"H142–F154": 0.92}, "stiff_vibrations_per_cm": [4044], "bonded_neighbours_Å": {"H142": "F154 0.92", "F154": "H142 0.92"}, "bader_charges_e": {"H142": 0.75, "F154": -0.75}, "homo_lumo_gap_eV": {"r²SCAN+rVV10": 9.72, "HSE06-D3(BJ)": 10.72}}]}, "structures": {"about": "Positions in Å of the reacting groups and the atoms that hold them, with the vacuum along +z. The slab is periodic in its plane, so two bonded atoms may be printed a cell apart. The minima and saddles are r²SCAN+rVV10's.", "the path's start": "Al100 1.80 5.20 11.19; Al103 5.39 8.29 11.40; Al109 3.57 3.11 11.70; Al110 2.67 7.78 11.73; O114 1.59 6.58 12.61; O121 0.72 4.36 12.59; O124 4.21 7.30 12.53; O128 3.13 4.68 12.60; H142 4.32 7.35 13.48; H149 3.88 5.32 12.67; W153 1.49 5.32 14.02; F154 3.11 6.03 14.74; F155 2.21 3.78 14.83; F156 -0.06 4.67 14.89; F157 0.83 6.81 14.96", "saddle 1": "Al100 1.80 5.20 11.22; Al103 5.44 8.32 11.33; Al109 3.54 3.17 11.75; Al110 2.60 7.76 11.70; O114 1.57 6.57 12.59; O121 0.67 4.34 12.61; O124 4.19 7.17 12.62; O128 3.07 4.71 12.58; H142 4.03 7.22 13.60; H149 4.25 6.17 12.51; W153 1.67 5.18 13.97; F154 3.20 6.20 14.69; F155 2.65 3.82 14.85; F156 0.32 4.30 14.99; F157 0.84 6.58 14.92", "saddle 2": "Al100 1.80 5.18 11.17; Al103 5.40 8.31 11.38; Al109 3.56 3.14 11.73; Al110 2.67 7.76 11.74; O114 1.61 6.58 12.68; O121 0.66 4.32 12.55; O124 4.25 7.29 12.55; O128 3.06 4.65 12.63; H142 4.13 6.88 13.98; H149 4.51 6.35 12.41; W153 1.70 5.12 13.89; F154 3.96 6.29 14.75; F155 2.69 3.98 14.99; F156 0.24 4.42 14.88; F157 1.48 6.46 15.16", "the path's end": "Al100 1.79 5.19 11.14; Al103 5.41 8.30 11.38; Al109 3.58 3.12 11.72; Al110 2.70 7.78 11.76; O114 1.62 6.60 12.66; O121 0.62 4.32 12.63; O124 4.26 7.31 12.59; O128 3.10 4.63 12.65; H142 4.93 7.06 14.14; H149 4.47 6.36 12.48; W153 1.77 5.16 13.85; F154 5.38 6.66 14.88; F155 2.40 3.72 14.90; F156 0.26 5.22 14.98; F157 2.57 6.36 15.03"}, "notes_on_the_results": {"doubts": ["A form of the product in the next hollow, for which the graft has to give up one of its two anchors, lies 0.67 eV lower in r²SCAN+rVV10, and isn't counted."]}, "run_times": ["search for the lowest product with the learned potential PET-MAD and D3(BJ), 3 runs (157 to 161 atoms): 468 to 1,035 s each on 16 vCPUs (AMD EPYC, Intel Xeon).", "first guesses at the step's saddles with the learned potential PET-MAD and D3(BJ), 3 runs (157 to 161 atoms): 379 to 836 s each on 16 vCPUs (AMD EPYC, Intel Xeon).", "relaxations with a learned potential, and not DFT, 3 runs (155 to 159 atoms): 11 to 47 s each on one shared H100.", "checks of the proposed structures with the learned potential PET-MAD and D3(BJ), 4 runs (157 to 161 atoms): 38 to 327 s each on 8 vCPUs (AMD EPYC, Intel Xeon).", "r²SCAN+rVV10 relaxation in VASP, with the learned potential PET-MAD choosing the steps (154 atoms): 700 s on 16 vCPUs (AMD EPYC).", "r²SCAN+rVV10 single point in VASP, after a rough start in RPBE, 21 runs (154 to 159 atoms): 257 to 885 s each on 32 vCPUs (AMD EPYC, Intel Xeon).", "r²SCAN+rVV10 relaxation of a molecule in VASP, with the learned potential PET-MAD choosing the steps, 2 runs (2 to 7 atoms): 60 to 1,359 s each on 8 vCPUs (AMD EPYC).", "r²SCAN+rVV10 single point of a molecule in VASP, after a rough start in RPBE, 2 runs (2 to 7 atoms): 95 to 162 s each on 8 vCPUs (AMD EPYC).", "r²SCAN+rVV10 relaxation in VASP, with the learned potential PET-MAD choosing the steps, 15 runs (155 to 159 atoms): 427 to 1,699 s each on 32 vCPUs (AMD EPYC, Intel Xeon).", "relaxations with the learned potential PET-MAD and D3(BJ), 3 runs (155 to 159 atoms): 70 to 201 s each on 16 vCPUs (AMD EPYC).", "search for the step's paths with the learned potential PET-MAD and D3(BJ) (157 atoms): 5,295 s on 16 vCPUs (AMD EPYC).", "searches for saddles and their ends with a learned potential, and not DFT, 3 runs (157 atoms): 25 to 136 s each on one shared H100.", "turning groups about their bonds, with no energies: 4 s on 4 vCPUs (AMD EPYC).", "r²SCAN+rVV10 search for saddles and their ends in VASP, with the learned potential PET-MAD choosing the steps (157 atoms): 7,194 s on 32 vCPUs (AMD EPYC).", "rev-vdW-DF2 single point in VASP, after a rough start in RPBE, 6 runs (155 to 157 atoms): 284 to 402 s each on 16 vCPUs (AMD EPYC, Intel Xeon).", "RPBE single point in VASP, after a rough start in RPBE, 6 runs (155 to 157 atoms): 239 to 410 s each on 16 vCPUs (AMD EPYC).", "HSE06-D3(BJ) single point in VASP, after a rough start in RPBE, 6 runs (155 to 157 atoms): 585 to 1,046 s each on 32 vCPUs (AMD EPYC).", "rev-vdW-DF2 single point of a molecule in VASP, after a rough start in RPBE (2 atoms): 31 s on 8 vCPUs (AMD EPYC).", "RPBE single point of a molecule in VASP, after a rough start in RPBE (2 atoms): 17 s on 8 vCPUs (AMD EPYC).", "HSE06-D3(BJ) single point of a molecule in VASP, after a rough start in RPBE (2 atoms): 26 s on 8 vCPUs (AMD EPYC).", "r²SCAN+rVV10 force constants by finite differences in VASP, 5 runs (155 to 157 atoms): 3,884 to 11,845 s each on 32 vCPUs (AMD EPYC, Intel Xeon).", "r²SCAN+rVV10 force constants by finite differences in VASP (2 atoms): 261 s on 8 vCPUs (AMD EPYC)."]}